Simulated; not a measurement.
{"formula": "La4Pd12Au", "space_group": "Im-3m", "property": "electric field gradients and quadrupole couplings", "method": {"name": "r²SCAN", "program": "our DFT code", "known_error": "In our tests on 74 crystals, 83 quadrupole couplings of various elements lay typically 10% from the measured ones, and within 25% four times in five, though small ones can be far off."}, "notes": ["The gradients are for atoms at rest. Vzz is the tensor's principal value of largest size. A coupling is the size of eQVzz/h, for the isotope's tabulated quadrupole moment Q (Stone, IAEA, INDC(NDS)-0833, 2021). A site's number counts its element's sites in the structure's order.", "Spin–orbit coupling is left out, which can move the gradients at and beside Au. In our tests it moved some heavy elements' by next to nothing, and Bi's in Bi₂Se₃ by over half."], "caution": "Some of these results are doubtful; see the notes after them.", "values": {"sites": {"La": {"Vzz_1e21_V_per_m2": -0.95, "asymmetry": 0.0, "Vzz_axis": "along ⟨111⟩", "isotope": "139La", "quadrupole_coupling_size_MHz": 4.73, "highest_NQR_line_MHz": 1.01}, "Pd1": {"Vzz_1e21_V_per_m2": -11.3, "asymmetry": 0.0, "isotope": "105Pd", "quadrupole_coupling_size_MHz": 180, "highest_NQR_line_MHz": 53.9}, "Pd2": {"Vzz_1e21_V_per_m2": -9.86, "asymmetry": 0.0, "isotope": "105Pd", "quadrupole_coupling_size_MHz": 157, "highest_NQR_line_MHz": 47.2}, "Au": {"Vzz_1e21_V_per_m2": 0.0}}}, "structure": {"cell": {"a": 8.662}, "sites": [["La", "8c", 0.25, 0.25, 0.25], ["Pd", "12d", 0.25, 0, 0.5], ["Pd", "12e", 0.3048, 0, 0], ["Au", "2a", 0, 0, 0]], "relaxed_in": "r²SCAN", "starting_structure": "a calculated one from the Alexandria database"}, "ground_state": {"method": "r²SCAN", "program": "our DFT code", "energy_above_hull_meV_per_atom": 0, "magnetic_order": "none"}, "notes_on_the_results": {"notes": ["At La, a coarser mesh of k-points changes the gradient by 21%.", "Among the atoms of La, Vzz lies along 4 different directions.", "The gradient at Pd1 and Pd2 is what is left of large parts that cancel. In our repeats of gradients over 0.3 × 10²¹ V/m² that passed our other checks, our DFT code's and VASP's sizes differed by over a quarter at 3 of 36 sites of Pd and 12 of 55 of Pt.", "At Pd1 and Pd2, a coarser mesh of k-points may change the gradient by up to a quarter, or by 0.04 × 10²¹ V/m² where it is small."]}, "run_times": {"this_property": ["Our DFT code, r²SCAN single point with electric field gradients (17 atoms, 9×9×9 k-mesh): 12 s on 16 vCPUs (AMD EPYC).", "Our DFT code, r²SCAN single point with electric field gradients (17 atoms, 7×7×7 k-mesh): 21 s on 4 vCPUs (AMD EPYC).", "Together these used 4.6 vCPU-minutes."]}}